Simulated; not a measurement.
{"formula": "Rb3Ce3PuS8", "space_group": "R-3m", "property": "relaxed structure and formation energy", "method": {"name": "r²SCAN+rVV10", "program": "dft", "known_error": "On compounds of Pa to Cm in our tests, with or without rVV10, it missed over 50 measured formation enthalpies by 0.07 to 0.08 eV per atom and 147 volumes by 2.2% on average."}, "notes": ["A learned potential took the relaxation's first steps, and DFT finished it. No distortion of lower symmetry was looked for, except any that an order of spins or orbitals brings, so the crystal may be unstable against one.", "The hull is built from a list of measured and predicted phases of these elements, in the same method. Most of those were relaxed by a learned potential and then loosely by DFT, which in a few left the potential's cell as it was.", "In our tests the cohesive energies of Th to Cm missed by up to 1 eV per atom.", "The density takes Pu's mass number as 244.", "The states at the Fermi level are averaged over about 0.1 eV.", "A label such as S1 counts that element's sites, in the structure's order.", "The formation energy is relative to bcc Rb, fcc Ce, distorted δ-Pu (not its usual form, antiferromagnetic in r²SCAN+rVV10, unlike the real metal) and orthorhombic S₈.", "Our list of phases has no other structure of this formula, so none was compared.", "r²SCAN leaves the 4f electron of trivalent Ce at the Fermi level, which can make an insulator a metal. A partly filled 4f shell has several states in r²SCAN, and a calculation can end in one that is up to 0.1 eV per atom above the lowest.", "A partly filled 5f shell has several states in r²SCAN, and a calculation can end in one that is up to 0.1 eV per atom above the lowest, with another gap and another ranking of the magnetic orders.", "The moments on plutonium are the spins alone, without the orbital moment, which opposes the spin and is usually as large or larger. The real moments on plutonium, and their order, may be quite different, or they may vanish. With five 5f electrons plutonium's real moment is about 1 μB at most, and with six it is zero, so a larger spin here doesn't mean a larger real moment.", "Plutonium has no stable isotope, so this crystal is radioactive.", "r²SCAN+rVV10 can give a metal moments that are too large, or that the real one lacks, and can choose the wrong order.", "The moment on Ce is the spin alone, without the orbital moment, which opposes the spin and is usually larger."], "caution": "Some of these results are doubtful; see the notes after them.", "structure": {"cell": {"a": 8.329, "c": 22.984}, "sites": [["Rb", "9d", 0.5, 0, 0.5], ["Ce", "9e", 0.5, 0, 0], ["Pu", "3a", 0, 0, 0], ["S", "6c", 0, 0, 0.2676], ["S", "18h", 0.1638, 0.8362, 0.0632]], "relaxed_in": "r²SCAN+rVV10", "before_relaxation": {"source": "a calculated one from the Alexandria database", "space_group": "R-3m", "cell": {"a": 8.341, "c": 23.256}, "sites": [["Rb", "9d", 0.5, 0, 0.5], ["Ce", "9e", 0.5, 0, 0], ["Pu", "3a", 0, 0, 0], ["S", "6c", 0, 0, 0.2686], ["S", "18h", 0.165, 0.835, 0.0617]]}}, "values": {"formation_energy_eV_per_atom": -2.064, "energy_above_hull_meV_per_atom": 13, "cohesive_energy_eV_per_atom": 4.99, "band_gap_eV": 0.0, "states_at_fermi_level_per_eV_per_atom": 1.02, "unenhanced_sommerfeld_coefficient_mJ_per_K2_per_mol_of_atoms": 2.4, "density_g_per_cm3": 4.25, "volume_Å3_per_atom": 30.69, "magnetic_order": "ferromagnetic", "kind_of_order_is_decided_in_this_method": false, "net_moment_μB_per_formula_unit": 7.0, "dimensions_of_bonding": 3, "is_polar": false, "nearest_neighbours_Å": {"Pu–S": 2.77, "Ce–S": 2.83, "Rb–S": 3.34}, "neighbours": {"Rb": "6 S (2 at 3.34 and 4 at 3.37 Å) [RbS₆ octahedron, angles 75 to 105°]", "Ce": "6 S (4 at 2.83 and 2 at 2.84 Å) [CeS₆ octahedron, angles 83 to 97°]", "Pu": "6 S at 2.77 Å [PuS₆ octahedron, angles 85 to 95°]", "S1": "3 Ce at 2.84 Å and 3 Rb at 3.34 Å", "S2": "1 Pu at 2.77 Å, 2 Ce at 2.83 Å and 2 Rb at 3.37 Å"}, "lowest_mixture_of_other_formulas": [{"formula": "RbCeS2", "space_group": "R-3m", "share_of_atoms": 0.648, "formation_energy_eV_per_atom": -2.128, "structure_is_from": "the Materials Project"}, {"formula": "Ce2PuS5", "space_group": "Pnma", "share_of_atoms": 0.152, "formation_energy_eV_per_atom": -2.241, "structure_is_by_analogy": true}, {"formula": "RbPuS2", "space_group": "R-3m", "share_of_atoms": 0.114, "formation_energy_eV_per_atom": -1.953, "structure_is_by_analogy": true}, {"formula": "RbPu2S6", "space_group": "Immm", "share_of_atoms": 0.086, "formation_energy_eV_per_atom": -1.566, "structure_is_by_analogy": true}], "energy_above_that_mixture_meV_per_atom": 13}, "notes_on_the_results": {"notes": ["Through its 6 S, Ce shares edges with 4 Ce and 2 Pu. Through its 6 S, Pu shares edges with 6 Ce. That count leaves out Rb.", "The magnetic order is undecided, since the lowest states are too close to rank with confidence.", "Any gap is under 0.05 eV. Its Fermi level lies less than 0.1 eV below a gap of about 0.5 eV, with 1 hole between them for every 15 atoms. r²SCAN puts the filled 5f levels of plutonium too high and the empty ones too low, which can close a gap, and then makes its magnetic order unreliable.", "Its bands and formation energy have no values with spin–orbit coupling, since the run with it ended with other moments than the run without, which may or may not be the coupling's doing. Those runs have no gap, with the coupling or without it."]}, "run_times": {"relaxation_and_ground_state": ["The learned potential PET-OMat, first guess at the structure, which DFT may not use (15 atoms): 10 s on 4 vCPUs (AMD EPYC).", "r²SCAN+rVV10 single point, 2 runs (15 atoms, spin-polarised): 2.3 min (50 k-points, light settings) and 4.8 min (25 k-points) on 4 vCPUs (Intel Xeon).", "r²SCAN+rVV10 single point, 16 runs (spin-polarised): from 30 s (15 atoms, 100 k-points, light settings) to 10 min (15 atoms, 192 k-points) on 16 vCPUs, summing to 36 min.", "r²SCAN+rVV10 single point (30 atoms, 100 k-points, spin-polarised): 77 min on 32 vCPUs (Intel Xeon).", "r²SCAN+rVV10 relaxation, 4 runs (15 atoms, spin-polarised): from 2.8 min (108 k-points, 6 steps) to 7.4 min (96 k-points, 7 steps) on 16 vCPUs (AMD EPYC), summing to 19 min.", "r²SCAN+rVV10 single point, with its SCF unconverged (30 atoms, 100 k-points, spin-polarised): 6.0 min on 16 vCPUs (AMD EPYC).", "r²SCAN+rVV10 single point with band energies, 2 runs (15 atoms, 192 k-points, spin-polarised): 2.5 min (bands at 41 k-points) and 3.8 min (bands at 157 k-points) on 16 vCPUs (AMD EPYC).", "r²SCAN+rVV10 single point with density of states (15 atoms, 48 k-points, 384-point k-mesh for the density of states, spin-polarised): 3.6 min on 16 vCPUs (AMD EPYC).", "r²SCAN+rVV10+SOC single point with density of states, with its SCF unconverged (15 atoms, 48 k-points, 384-point k-mesh for the density of states): 41 min on 32 vCPUs (Intel Xeon).", "r²SCAN+rVV10+SOC single point with density of states (15 atoms, 48 k-points, 384-point k-mesh for the density of states): 2.0 h on 32 vCPUs (Intel Xeon).", "Together these used 146 vCPU-hours."]}}